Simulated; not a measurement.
{"formula": "Cu2SiS3", "space_group": "Cmc2_1", "property": "barrier to an ion's migration", "of": {"ion": "Cu", "charge": 1, "mechanism": "vacancy", "path": "the easiest"}, "method": {"name": "r²SCAN in a supercell, on paths from nudged elastic bands in the learned potential PET-MAD", "program": "The DFT code, with UPET 0.3.1 and ASE 3.30 for the paths", "known_error": "For vacancies of singly charged cations in eleven crystals in our tests, plain r²SCAN missed measured barriers by 0.1 eV on average, and at worst by 0.3 eV."}, "notes": ["The barrier is the least energy, above the lowest form of one isolated vacancy, at which the hops that were found join into an endless path. The energy to make the vacancy, its binding to other defects, and zero-point motion are left out.", "The supercell has 48 atoms and repeats every 8.8 Å, with the crystal's lattice held. The vacancy is made by removing Cu⁺, against a uniform background charge, so no polaron goes with it.", "The potential's own figures and the size corrections come from structures that the learned potential PET-MAD relaxed and DFT didn't. The potential was trained on r²SCAN, and has no notion of charge.", "Each energy has its own size correction, for the strain between the defect and its periodic copies, which the potential finds in a cell of 288 atoms. By a sum over point charges, the charge's interaction with its copies makes the barrier too high by about 0.4 eV divided by the static permittivity, which wasn't calculated.", "The search follows a limited number of forms and hops, and can miss a lower path.", "Fixed settings of the search for hops, unless a run says otherwise: BFGS relaxes the defect's forms to 0.015 eV/Å or for 150 steps, whichever comes first. Each hop is first relaxed halfway along, in up to 5 of the roomiest ways past the atoms in between. Only hops that may bear on a barrier, and a few more, get a band, by one of those ways. Another way gets one only if its middle lies below that band's top, so a lower way can be missed. A band starts with 5 to 9 images between its ends, and has springs of 1 eV/Å² and the improved tangent. FIRE moves it to 0.3 eV/Å or for 25 steps, and then, with its top image climbing and looser limits for the others, to 0.04 eV/Å or for 80 steps. A band that passes a resting place is split there. A top image that hasn't settled is then moved on its own, by BFGS. A hop is given up if its ends relax to other places, if over 0.12 eV/Å is left on its top image, or if an atom jumps over 2.2 Å between images. In a larger cell BFGS relaxes each form and saddle to 0.01 eV/Å or for 110 steps, with a saddle kept from moving along its band. Any band still running 120 minutes into the search is stopped, and so is any relaxation at 180 minutes.", "Fixed settings of DFT's correction of a hop: it takes up to 10 quasi-Newton steps, which start from the potential's force constants and move no atom over 0.2 Å. They end once the next is predicted to change the energy by under 0.02 eV, or 0.06 after the last that is allowed, and that change is added. A saddle whose first forces reach 0.15 eV/Å (rms) is also tested by a step off it, if any step is left.", "The remaining notes are on the crystal's structure and ground state.", "r²SCAN puts Cu's and Ag's filled d levels too high, so such a compound's gap is typically 0.6 to 1.1 eV too narrow, and can close."], "values": {"barrier_eV": 0.66, "path_crosses_the_crystal": "along c", "hops_calculated_in_DFT": [{"between": "two Cu sites", "length_Å": 3.67, "direction": "in the bc plane", "saddle_above_the_lowest_form_eV": 0.66}, {"between": "two Cu sites", "length_Å": 3.75, "saddle_above_the_lowest_form_eV": 0.72}, {"between": "two Cu sites", "length_Å": 3.72, "direction": "in the ab plane", "saddle_above_the_lowest_form_eV": 0.75}], "neighbours_of_the_moving_ion": {"at_the_limiting_saddle": "2 S at 2.13 to 2.17 Å, 2 more S at 2.61 to 3.02 Å and 1 Si at 3.13 Å", "nearest_other_atom_there": "Cu at 2.60 Å", "nearest_S_there_had_they_not_moved": "1.93 to 1.99 Å", "nearest_S_when_it_is_on_its_lattice_site": "4 at 2.27 to 2.31 Å"}, "size_correction_in_the_barrier_eV": -0.04, "by_the_learned_potential_alone": {"barrier_eV": 0.63, "energies_along_the_limiting_hop_without_size_correction_eV": [0.0, 0.15, 0.45, 0.67, 0.59, 0.47, 0.37, 0.15, 0.0], "limiting_hop_bows_by_Å": 0.7}}, "structure": {"cell": {"a": 10.912, "b": 6.351, "c": 6.043}, "sites": [["Cu", "8b", 0.1614, 0.1638, 0], ["Si", "4a", 0, 0.3309, 0.471], ["S", "4a", 0, 0.3448, 0.8429], ["S", "8b", 0.1616, 0.177, 0.375]], "relaxed_in": "r²SCAN", "starting_structure": "a calculated one from the Materials Project"}, "ground_state": {"method": "r²SCAN", "program": "dft", "energy_above_hull_meV_per_atom": 8, "magnetic_order": "none"}, "notes_on_the_results": {"notes": ["For the lowest vacancy and 1 of the other saddles, DFT's energy is that of a structure which the potential relaxed and DFT didn't, since DFT's forces on it were already small.", "On the potential's vacancy and saddle, r²SCAN found forces of 0.08 eV/Å (rms). Relaxing the saddle in r²SCAN moved atoms by up to 0.06 Å. That took 1 step for the saddle.", "Of 6 candidate hops, the potential has a finished band for 4. With no correction for the cell's size, it has the limiting hop's top at 0.67 eV. The lowest hop that this calculation left to the potential is one of 3.52 Å along a, with its top at 0.66 eV. Those with no finished band include one of 5.09 Å, whose roughly relaxed middle lies at 1.26 eV.", "Joining hops into one network in all three directions takes 0.72 eV, by a calculation that rests partly on structures which only the potential relaxed.", "In the supercell the potential has 0.67 eV for the saddle that limits its own easiest path, and on the same structures, with no atom moved, a second potential, PET-OMat, has 0.69 eV."]}, "run_times": {"this_property": ["The learned potential PET-MAD, relaxations and nudged elastic bands for a vacancy's hops, then single points of the smaller cell in PET-OMat (47 atoms, at least 4 paths, minima and saddles relaxed again with 287 atoms): 93 s on 16 vCPUs (AMD EPYC).", "The learned potential PET-MAD, finite-difference Hessian to precondition DFT's steps, 4 runs (47 atoms): 27 to 39 s each on 4 vCPUs (AMD EPYC), summing to 2.2 min.", "r²SCAN single point, 6 runs (47 atoms, 1 k-point, charged cell): 9 to 19 s each on 4 vCPUs (AMD EPYC), summing to 84 s.", "Together these used 39 vCPU-minutes."]}}